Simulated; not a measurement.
{"formula": "CsCdInAs2", "space_group": "C2/m", "property": "refractive index and optical absorption", "method": {"name": "r²SCAN+rVV10 by independent particles, moved to HSE06's gap, without excitons, local fields, phonons or spin–orbit coupling", "program": "dft", "known_error": "In our tests on 54 crystals with direct gaps over 1.2 eV, it missed the refractive index measured below the gap by 3% on average, while Abbe numbers were about a quarter too high, and absorption near the edge was often only half the measured."}, "caution": "Some of these results are doubtful; see the notes after them.", "values": {"refractive_index_at_long_wavelengths": 3.05, "electronic_permittivity": 9.29, "refractive_index_at_589_nm": 3.5, "refractive_index_at_589_nm_by_polarisation": {"perpendicular to the ab plane": 3.23, "along b": 3.43, "along a": 3.82}, "birefringence_at_long_wavelengths": 0.28, "birefringence_at_589_nm": 0.597, "abbe_number": null, "onset_of_direct_absorption_at_1_per_μm_eV": 1.01, "onset_above_band_gap_eV": 0.14, "onset_of_direct_absorption_at_10_per_μm_eV": 2.19, "direct_absorption_at_589_nm_per_μm": 8.9, "efficiency_of_an_ideal_solar_cell_0.5_μm_thick_by_direct_absorption_percent": 26.0}, "structure": {"cell": {"a": 14.205, "b": 4.439, "c": 10.431, "beta": 98.78}, "sites": [["Cs", "4i", 0.1554, 0, 0.1635], ["Cd", "4i", 0.1782, 0, 0.5731], ["In", "4i", 0.4499, 0, 0.3167], ["As", "4i", 0.1196, 0, 0.8093], ["As", "4i", 0.3725, 0, 0.5625]], "relaxed_in": "r²SCAN+rVV10", "starting_structure": "a calculated one from the Alexandria database"}, "ground_state": {"method": "r²SCAN+rVV10", "program": "dft", "energy_above_hull_meV_per_atom": 30, "magnetic_order": "none"}, "notes_on_the_results": {"notes": ["Every transition is moved up by 0.30 eV, which makes the least direct gap 0.91 eV, as in HSE06. The band gap in HSE06 is 0.87 eV, and without phonons nothing is absorbed between the two.", "The transition across r²SCAN+rVV10's least direct gap, at Γ, is allowed: its Kane energy 2|p|²/m is 1.37 eV, as a mean over polarisations. Another strong transition lies only 0.10 eV higher, and isn't counted.", "Some polarisation reaches 1 per μm at 0.93 eV, and at 1.42 eV all of them do, a spread of 0.49 eV. The first polarisation lies along b and the last perpendicular to the ab plane, 90° apart.", "Up to 8 eV, the mean ε₂, smoothed by 0.1 eV, has a peak of 12 at 4.1 eV.", "Light of 589 nm lies above the direct gap, so the index there is the real part of a complex one, which we haven't tested and which can change fast with the wavelength. The mean index rises by 0.1224 from 656 to 486 nm, for an Abbe number of 20.5, which doesn't count, since the crystal absorbs at or near those wavelengths.", "Sunlight (AM1.5G) offers 52.1 mA/cm² above the band gap of 0.87 eV, of which a film 500 nm thick on a mirror, with no reflection at its front, absorbs 48.2. With only the radiative loss of a perfect absorber with that gap, a film's efficiency would be 26.0%.", "The onsets share the error of HSE06's gap. In our tests on 27 semiconductors to which it gave under 1 eV, HSE06 missed the measured gap by 0.2 eV on average.", "The remaining notes are on the crystal's structure and ground state.", "At its size, the gap in r²SCAN+rVV10 is typically 20 to 40% too narrow, by our tests, and can be under half the real one."]}, "run_times": {"this_property": ["HSE06 single point with band energies (10 atoms, 48 k-points, bands at 4 k-points): 56 s on 16 vCPUs (Intel Xeon).", "r²SCAN+rVV10 single point with independent-particle optics (10 atoms, 120 k-points, 60-point k-mesh for the optics, 129 bands, k·p interpolation between the k-points): 24 s on 16 vCPUs (Intel Xeon).", "r²SCAN+rVV10 single point with independent-particle optics (10 atoms, 120 k-points, 1 k-point for the optics, 17 empty bands): 27 s on 16 vCPUs (Intel Xeon).", "Together these used 29 vCPU-minutes."]}}